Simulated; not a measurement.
{"material": "amorphous SiO₂/largely crystalline HfO₂ with an oxide layer of 50% La and 50% Sm", "family": "dipole layers between amorphous silica and largely crystalline hafnia", "design": {"dopant": "La", "codopant": "Sm", "share": 50}, "added_cations_1e14_per_cm2": {"La": 3.63, "Sm": 3.63}, "method": "Learned potentials made this structure. NEP89 quenched the two films, and PET-MAD relaxed them, and then, with every mass set to 25 u, melted the middle of the stack at 5000 K, held it at 3200 K for 4.5 ps, cooled it to 1400 K in 9 ps and then to 100 K, and relaxed it. r²SCAN in our DFT code at 500 eV (PAW, Γ point, dipole correction) then relaxed it for up to 12 steps, towards 0.12 eV/Å. Atoms tagged 0 stayed where the potentials put them, and those tagged 2 moved as one body. The undoped stacks' and crystalline oxides' values were calculated beforehand in our DFT code, with the same PAW files. A threshold shift is the vacuum step of a blank, which is the same stack with a layer of HfO₂, less this stack's. The learned potential is poor for open 4f shells, so it melted Y in place of Sm, and only the DFT relaxation tells the two apart. There Sm is trivalent, with its 4f electrons held in the core, so their levels are left out of the gap.", "check_against_measurements": "This method missed its check: for six elements, differences between mean shifts were 0.32 V off, where 0.25 was allowed and predicting no change gives 0.44. That supports a large change's direction, and not its size. The other quantities are unchecked. No measured shift was compared for Sm.", "limits": "There is no silicon channel, gate metal or fixed charge, and the layer was put at the interface by hand. The potentials have no explicit long-range electrostatics. PET-MAD's energies favour large dipoles more than r²SCAN's do, so it probably exaggerates differences between layers. The slab's free faces can set its gap. The melt's height is fixed by an assumed volume for each oxide, which the added thickness mostly repeats.", "note": "This is one small glass. Its step scatters from glass to glass by 0.6 to 1.2 V, depending on the layer, so only the mean of many is a prediction. A state's shares are as our DFT code divides it among the atoms, and another division would give other shares.", "caution": "Some of these results are doubtful; see the notes after them.", "zero_of_the_shifts": "The blank only adds HfO₂ to HfO₂, which should shift nothing, yet its vacuum step lies 0.26 ± 0.05 V from that of the stack with no layer, for an unknown cause. So the zero of these shifts is unsure by about that much, and those from the blank were mostly more negative than the measured ones.", "threshold_shift_of_all_cells_V": {"mean": -0.546, "standard_error": 0.072, "cells": 128, "mean_from_the_stack_with_no_layer": -0.282}, "r2SCAN": {"vacuum_step_hafnia_less_silica_eV": -0.529, "slab_gap_eV": 4.239, "highest_filled_state_shares": {"O": 0.93, "Si": 0.0, "Hf": 0.01, "La": 0.02, "Sm": 0.03}, "lowest_empty_state_shares": {"O": 0.41, "Si": 0.01, "Hf": 0.56, "La": 0.01, "Sm": 0.02}, "threshold_shift_V": -1.097, "largest_force_left_eV_per_angstrom": 0.248, "dopants": {"La": {"effective_coordination_number": 4.99, "oxygen_bond_angstrom": 2.395, "share_of_its_oxygens_on_Si": 0.45, "share_of_its_oxygens_on_Hf": 0.45}, "Sm": {"effective_coordination_number": 6.08, "oxygen_bond_angstrom": 2.378, "share_of_its_oxygens_on_Si": 0.43, "share_of_its_oxygens_on_Hf": 0.61}}, "Si_O_Si_bridges": 42, "oxygens_on_one_Si": 12, "O_O_bonds": 0}, "structure_from_the_learned_potentials": {"cell_angstrom": [10.5, 10.5, 30.0], "elements": "O Si O O O O O O O O O O O Si Si Si O O Si Si O O O O Si Si O Si Si O Si O Si O O O O Si O Si Si O O O Si O O O O O Si O O O O O O O Si O Si O Si O O Si Si Si Si O O O O Hf O O O Hf O O O Hf O O Hf O O Hf Hf O O Hf O O O O Hf O O O O Hf Hf O Hf O Hf Hf O Hf O O O Hf O O Hf O O Hf O O O Hf Hf O Hf O O O O Hf Hf O O Hf O O O O O Hf O O O O O La O O O Sm La O O O Sm O Sm O O Sm La La", "tags": "10011000111011110011001000001110011011000111110101101001111000011100110012112122211122112221111112212122222121121222112122112111221221122111222111111111111111111111", "positions_angstrom": [[6.592, 0.005, 12.112], [8.002, 7.991, 6.336], [7.133, 3.147, 7.707], [7.863, 6.76, 9.877], [3.463, 5.466, 11.357], [8.863, 3.274, 5.799], [6.727, 7.056, 5.949], [1.797, 2.548, 8.786], [1.178, 7.481, 13.692], [6.164, 2.528, 12.436], [2.909, 7.856, 10.201], [3.029, 1.208, 6.872], [0.552, 9.571, 12.133], [7.168, 1.506, 11.698], [9.602, 3.114, 12.158], [4.943, 2.376, 13.505], [7.755, 9.486, 5.674], [6.931, 1.698, 5.45], [4.988, 10.131, 12.441], [7.238, 6.2, 16.656], [6.109, 5.636, 8.082], [7.339, 0.576, 7.81], [4.199, 9.937, 11.047], [2.779, 5.827, 8.688], [5.842, 5.8, 6.495], [6.678, 1.872, 8.577], [9.803, 2.257, 8.255], [6.895, 0.259, 6.252], [3.304, 9.377, 9.806], [3.819, 3.508, 13.159], [4.115, 5.087, 12.823], [10.271, 7.116, 8.467], [10.006, 3.238, 6.936], [5.056, 8.873, 13.47], [4.313, 0.884, 13.231], [5.298, 10.439, 6.254], [6.662, 4.858, 10.7], [7.181, 5.282, 12.221], [10.113, 4.796, 7.382], [2.876, 5.554, 7.088], [8.895, 7.682, 9.126], [7.097, 1.823, 10.116], [7.825, 6.685, 12.731], [8.688, 1.74, 12.2], [0.589, 9.003, 13.672], [0.151, 3.426, 13.309], [8.03, 8.326, 7.921], [10.439, 0.863, 10.261], [1.516, 6.285, 6.503], [6.969, 4.599, 16.801], [0.339, 9.829, 10.547], [4.183, 9.732, 8.42], [8.462, 4.295, 12.465], [0.881, 2.665, 6.287], [4.234, 6.1, 6.364], [9.607, 8.84, 10.083], [1.656, 9.778, 14.632], [1.775, 9.911, 9.732], [3.553, 6.409, 10.029], [3.01, 3.944, 6.894], [10.464, 6.344, 7.043], [6.355, 4.455, 5.68], [4.367, 0.51, 7.457], [5.746, 5.19, 12.996], [10.337, 3.314, 10.682], [6.452, 6.007, 9.597], [2.219, 2.569, 7.206], [7.271, 3.165, 6.094], [0.305, 2.251, 9.526], [5.129, 6.845, 9.964], [9.401, 7.14, 6.037], [5.075, 1.674, 8.36], [7.401, 9.971, 20.644], [9.102, 10.104, 24.122], [2.08, 4.375, 18.916], [1.536, 6.918, 18.74], [5.602, 8.641, 22.729], [0.332, 8.595, 19.223], [2.102, 0.864, 22.542], [2.103, 3.389, 22.73], [7.353, 0.898, 24.498], [7.452, 8.487, 19.207], [9.594, 4.733, 18.563], [0.408, 7.303, 20.933], [7.351, 7.522, 23.018], [3.851, 6.149, 24.49], [10.322, 0.826, 16.427], [3.76, 3.152, 19.127], [2.103, 10.106, 24.123], [3.854, 8.957, 24.55], [9.1, 0.858, 22.539], [5.629, 0.539, 20.376], [7.408, 4.788, 20.383], [9.203, 7.245, 19.01], [7.432, 9.726, 15.902], [5.809, 9.583, 18.651], [9.136, 5.851, 20.467], [3.853, 0.898, 24.493], [2.103, 8.639, 22.731], [3.891, 9.947, 20.406], [5.603, 6.115, 22.537], [2.116, 5.826, 20.41], [3.852, 2.274, 23.023], [9.102, 3.384, 22.734], [5.602, 4.858, 24.119], [7.349, 3.708, 24.548], [3.851, 7.525, 23.02], [9.404, 9.681, 16.357], [7.351, 8.956, 24.545], [0.021, 6.203, 17.375], [3.848, 1.935, 20.812], [0.354, 3.705, 24.548], [7.25, 7.268, 20.836], [5.603, 10.107, 24.122], [9.104, 8.636, 22.73], [0.35, 6.146, 24.498], [9.022, 0.755, 20.41], [0.337, 4.709, 20.783], [9.106, 6.108, 22.538], [0.38, 3.23, 19.354], [2.097, 6.113, 22.54], [3.853, 3.708, 24.548], [0.172, 8.273, 17.051], [2.169, 0.479, 20.415], [0.352, 7.519, 23.024], [0.3, 2.029, 20.949], [5.475, 5.703, 20.426], [3.956, 7.112, 20.348], [0.353, 8.955, 24.55], [7.352, 6.149, 24.49], [9.186, 2.115, 18.898], [2.102, 4.857, 24.122], [7.351, 2.271, 23.024], [0.287, 10.049, 20.62], [3.807, 4.619, 20.823], [0.353, 2.27, 23.022], [5.602, 3.391, 22.728], [6.336, 6.792, 15.435], [9.022, 9.755, 18.589], [7.346, 1.986, 20.872], [5.605, 0.865, 22.541], [9.102, 4.856, 24.122], [0.35, 0.896, 24.494], [5.199, 4.573, 18.736], [5.646, 1.837, 18.775], [3.86, 9.851, 16.472], [9.564, 9.003, 14.34], [10.309, 5.584, 14.024], [3.549, 5.946, 14.054], [5.431, 2.467, 15.021], [3.657, 2.758, 17.102], [3.79, 8.455, 18.394], [2.047, 0.902, 16.522], [3.666, 6.983, 16.718], [1.931, 1.839, 18.913], [1.961, 9.714, 18.662], [7.192, 8.265, 14.112], [8.805, 6.471, 16.202], [3.242, 8.044, 14.882], [6.714, 6.955, 18.037], [0.856, 5.251, 15.95], [7.36, 3.427, 18.738], [5.68, 0.681, 16.615], [4.486, 4.839, 16.159]]}, "structure_after_r2SCAN": {"cell_angstrom": [10.5, 10.5, 30.0], "elements": "O Si O O O O O O O O O O O Si Si Si O O Si Si O O O O Si Si O Si Si O Si O Si O O O O Si O Si Si O O O Si O O O O O Si O O O O O O O Si O Si O Si O O Si Si Si Si O O O O Hf O O O Hf O O O Hf O O Hf O O Hf Hf O O Hf O O O O Hf O O O O Hf Hf O Hf O Hf Hf O Hf O O O Hf O O Hf O O Hf O O O Hf Hf O Hf O O O O Hf Hf O O Hf O O O O O Hf O O O O O La O O O Sm La O O O Sm O Sm O O Sm La La", "tags": "10011000111011110011001000001110011011000111110101101001111000011100110012112122211122112221111112212122222121121222112122112111221221122111222111111111111111111111", "positions_angstrom": [[6.469, -0.14, 11.89], [8.002, 7.991, 6.336], [7.133, 3.147, 7.707], [7.894, 6.704, 9.859], [3.393, 5.336, 11.207], [8.863, 3.274, 5.799], [6.727, 7.056, 5.949], [1.797, 2.548, 8.786], [0.984, 7.448, 13.476], [6.212, 2.362, 12.476], [3.038, 7.866, 10.263], [3.029, 1.208, 6.872], [0.524, 9.559, 12.014], [7.141, 1.346, 11.644], [9.55, 2.831, 12.116], [4.906, 2.29, 13.445], [7.755, 9.486, 5.674], [6.931, 1.698, 5.45], [4.866, 10.073, 12.284], [6.466, 6.471, 16.474], [6.109, 5.636, 8.082], [7.339, 0.576, 7.81], [3.934, 10.199, 10.968], [2.779, 5.827, 8.688], [5.842, 5.8, 6.495], [6.678, 1.872, 8.577], [9.803, 2.257, 8.255], [6.895, 0.259, 6.252], [3.228, 9.387, 9.745], [3.776, 3.279, 12.821], [4.007, 4.889, 12.652], [10.271, 7.116, 8.467], [10.006, 3.238, 6.936], [4.864, 8.673, 13.056], [4.401, 0.729, 13.346], [5.298, 10.439, 6.254], [6.719, 4.705, 10.603], [7.135, 5.01, 12.177], [10.113, 4.796, 7.382], [2.876, 5.554, 7.088], [8.895, 7.682, 9.126], [7.099, 1.832, 10.105], [7.877, 6.354, 12.702], [8.684, 1.432, 12.124], [0.378, 8.96, 13.53], [0.139, 3.133, 13.218], [8.03, 8.326, 7.921], [10.521, 0.852, 10.215], [1.516, 6.285, 6.503], [6.408, 4.859, 16.54], [0.306, 9.795, 10.45], [4.183, 9.732, 8.42], [8.362, 3.957, 12.439], [0.881, 2.665, 6.287], [4.234, 6.1, 6.364], [9.516, 8.866, 10.058], [1.418, 9.731, 14.487], [1.659, 9.713, 9.51], [3.593, 6.392, 10.005], [3.01, 3.944, 6.894], [10.464, 6.344, 7.043], [6.355, 4.455, 5.68], [4.367, 0.51, 7.457], [5.636, 5.073, 12.851], [10.249, 3.259, 10.66], [6.492, 5.936, 9.6], [2.219, 2.569, 7.206], [7.271, 3.165, 6.094], [0.313, 2.251, 9.509], [5.185, 6.765, 10.028], [9.401, 7.14, 6.037], [5.075, 1.674, 8.36], [6.882, 9.96, 20.435], [8.535, 10.084, 23.835], [1.543, 4.32, 18.643], [0.847, 6.801, 18.448], [5.035, 8.621, 22.442], [-0.2, 8.583, 18.96], [1.535, 0.844, 22.255], [1.536, 3.369, 22.444], [6.785, 0.878, 24.211], [6.925, 8.53, 19.011], [9.01, 4.754, 18.278], [-0.165, 7.283, 20.649], [6.784, 7.502, 22.732], [3.283, 6.128, 24.203], [9.863, 0.824, 16.124], [3.198, 3.089, 18.878], [1.535, 10.086, 23.836], [3.286, 8.936, 24.263], [8.533, 0.838, 22.252], [5.1, 0.547, 20.117], [6.826, 4.804, 20.094], [8.596, 7.261, 18.745], [7.007, 9.81, 15.528], [5.34, 9.682, 18.426], [8.569, 5.844, 20.19], [3.285, 0.878, 24.207], [1.535, 8.619, 22.444], [3.381, 9.922, 20.182], [5.036, 6.095, 22.25], [1.523, 5.776, 20.124], [3.285, 2.253, 22.736], [8.535, 3.364, 22.447], [5.035, 4.837, 23.832], [6.782, 3.688, 24.262], [3.283, 7.504, 22.733], [8.926, 9.698, 16.104], [6.784, 8.936, 24.258], [-0.718, 6.3, 17.07], [3.289, 1.901, 20.557], [-0.214, 3.685, 24.262], [6.7, 7.263, 20.583], [5.036, 10.087, 23.835], [8.536, 8.615, 22.444], [-0.218, 6.126, 24.212], [8.499, 0.757, 20.126], [-0.243, 4.68, 20.491], [8.538, 6.088, 22.251], [-0.172, 3.218, 19.052], [1.529, 6.092, 22.253], [3.286, 3.687, 24.261], [-0.311, 8.319, 16.817], [1.644, 0.427, 20.167], [-0.216, 7.499, 22.737], [-0.278, 2.031, 20.657], [4.884, 5.674, 20.16], [3.342, 7.071, 20.177], [-0.214, 8.935, 24.263], [6.784, 6.129, 24.203], [8.673, 2.079, 18.581], [1.534, 4.836, 23.835], [6.784, 2.251, 22.737], [-0.257, 10.033, 20.359], [3.248, 4.564, 20.543], [-0.215, 2.25, 22.736], [5.035, 3.37, 22.441], [5.544, 7.025, 15.246], [8.496, 9.773, 18.328], [6.802, 1.977, 20.567], [5.038, 0.844, 22.254], [8.535, 4.836, 23.835], [-0.217, 0.876, 24.207], [4.612, 4.538, 18.453], [5.047, 1.838, 18.51], [3.498, 9.738, 16.238], [9.328, 8.986, 14.108], [10.32, 5.435, 13.505], [3.253, 5.657, 13.832], [5.222, 2.602, 14.968], [3.083, 2.661, 16.824], [3.368, 8.361, 18.155], [1.59, 0.791, 16.328], [3.07, 6.82, 16.508], [1.389, 1.789, 18.674], [1.462, 9.647, 18.444], [6.991, 8.105, 13.896], [7.985, 6.992, 16.071], [3.111, 7.952, 14.629], [5.879, 7.089, 17.902], [0.016, 5.247, 15.655], [6.814, 3.448, 18.388], [5.242, 0.611, 16.379], [3.952, 4.71, 16.015]]}, "notes_on_the_results": {"known_limit": "Where our DFT code holds a lanthanide's 4f shell in the core, it uses pslibrary's PAW files with an added f projector. That projector was set by agreement with VASP, so a repeat in VASP isn't wholly independent. "}, "run_times": ["melt and quench of 2 cells with the learned potential PET-MAD, 64 runs (164 atoms): 2,513 to 6,662 s each on 4 vCPUs (AMD EPYC, Intel Xeon).", "r²SCAN relaxation in our DFT code, 128 runs (164 atoms): 166 to 1,082 s each on 16 vCPUs (AMD EPYC, Intel Xeon).", "HSE06 single point in our DFT code, 4 runs (164 atoms): 564 to 1,004 s each on 16 vCPUs (AMD EPYC, Intel Xeon)."]}